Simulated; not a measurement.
{"formula": "Zr4IrZn3", "space_group": "Pmmm", "property": "plasma frequency and Fermi velocity", "method": {"name": "r²SCAN", "program": "The DFT code and BoltzTraP2 26.3.1", "known_error": "In our tests on 28 metals, its plasma frequencies missed the measured ones by 13% in the median and were mostly too high, most of all in the magnets Fe and FeSn, at 1.7 and 2.6 times the measured."}, "notes": ["BoltzTraP2 interpolated the bands from 600 irreducible k-points. The sums over the Fermi surface are at 300 K, without spin–orbit coupling. The plasma frequency is Drude's, unscreened. All electrons are taken to have one mean free path λ, which isn't calculated. Correlations that make electrons heavier are left out."], "structure": {"cell": {"a": 3.397, "b": 4.65, "c": 9.218}, "sites": [["Zr", "1a", 0, 0, 0], ["Zr", "1c", 0, 0, 0.5], ["Zr", "2r", 0, 0.5, 0.2441], ["Ir", "1f", 0.5, 0.5, 0], ["Zn", "1h", 0.5, 0.5, 0.5], ["Zn", "2s", 0.5, 0, 0.2544]], "relaxed_in": "r²SCAN", "starting_structure": "a calculated one from the Alexandria database"}, "values": {"plasma_frequency_eV": 3.16, "rms_fermi_velocity_1e5_m_per_s": 3.59, "resistivity_times_mean_free_path_1e-16_ohm_m2": 18.9, "lowest_plasma_frequency_eV": 2.72, "highest_plasma_frequency_eV": 3.87, "resistivity_times_mean_free_path_along_best_axis_1e-16_ohm_m2": 13.6, "resistivity_times_mean_free_path_along_worst_axis_1e-16_ohm_m2": 23.5}, "ground_state": {"method": "r²SCAN", "program": "dft", "energy_above_hull_meV_per_atom": 44, "magnetic_order": "none"}, "notes_on_the_results": {"notes": ["The plasma frequency is 3.87 eV along a, 2.77 along b and 2.72 along c, with a root mean square of 3.16. On their own k-mesh, these sums have 0.54 states per eV and atom at the Fermi level.", "The resistivity times λ is 13.6 × 10⁻¹⁶ Ω m² along a, 23.3 along c and 23.5 along b, with a harmonic mean of 18.9."]}, "run_times": {"this_property": ["r²SCAN single point with band energies (8 atoms, 288 k-points, bands at 107 k-points): 20 s on 4 vCPUs (AMD EPYC).", "r²SCAN single point with band energies, 4 runs (8 atoms, 288 k-points): from 8 s (bands at 249 k-points) to 14 s (bands at 600 k-points) on 16 vCPUs (AMD EPYC), summing to 45 s.", "BoltzTraP2, band interpolation and Boltzmann transport, 3 runs (8 atoms, 7 bands): from 3 s (107 irreducible k-points) to 4 s (600 irreducible k-points) on 4 vCPUs (Intel Xeon), summing to 10 s.", "Together these used 14 vCPU-minutes."]}}